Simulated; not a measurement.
{"formula": "Zr2PdH2", "space_group": "I4/mmm", "property": "Bader charges", "method": {"name": "r²SCAN, with Bader's analysis of the density", "program": "our DFT code", "known_error": "In our tests on over 100 crystals, our DFT code's and VASP's mean charges of an element differed by 0.01 e in the median, and by about 0.3 e at most, in perchlorates, where our DFT code's match a calculation with all the electrons."}, "notes": ["A Bader charge is not an oxidation state: in a salt it's usually smaller, and in an alloy it also counts how the atoms share the space.", "Our own script averages the atoms' charges, and gives any maximum of the density on a bond between two like atoms of a non-metal or metalloid to those atoms.", "Electrons between the atoms, as in an electride, count as an atom's unless the density has a maximum there."], "values": {"mean_charges_e": {"Zr": 1.54, "Pd": -1.59, "H": -0.74}, "mean_basin_volumes_Å3": {"Zr": 14.4, "Pd": 23.2, "H": 6.3}}, "structure": {"cell": {"a": 3.216, "c": 12.487}, "sites": [["Zr", "4e", 0, 0, 0.3574], ["Pd", "2a", 0, 0, 0], ["H", "4d", 0, 0.5, 0.25]], "relaxed_in": "r²SCAN", "starting_structure": "a calculated one from the Materials Project"}, "ground_state": {"method": "r²SCAN", "program": "our DFT code", "energy_above_hull_meV_per_atom": 61, "magnetic_order": "none"}, "run_times": {"this_property": ["Our DFT code, r²SCAN single point with Bader charges (5 atoms, 1,600 k-points): 9 s on 4 vCPUs (AMD EPYC)."]}}